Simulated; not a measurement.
{"formula": "CsCmSe2", "space_group": "R-3m", "property": "refractive index and optical absorption", "method": {"name": "r²SCAN+rVV10 by independent particles, moved to HSE06's gap, without excitons, local fields, phonons or spin–orbit coupling", "program": "dft", "known_error": "We have no test on magnets, and in our tests on 54 other crystals with direct gaps over 1.2 eV, it missed the refractive index measured below the gap by 3% on average."}, "notes": ["In a magnet one shift for all transitions is crude, and those within an ion's own shell, which colour many such crystals, are missing. If p, d or f levels of Cm form a band edge, spin–orbit coupling mixes them, which can brighten a weak or forbidden transition, though not one that parity forbids, and can shrink the spread between polarisations. r²SCAN+rVV10 misplaces the f levels of Cm, so the transitions from or to them are unreliable.", "Spin–orbit coupling, which is left out, narrows the band gap by an estimated 0.14 eV, and may move the onsets by as much.", "The onsets share the error of HSE06's gap. We have no test on such magnets, and in our tests on four magnetic dioxides of actinides HSE06 missed the measured gap by 0.3 eV on average.", "The remaining notes are on the crystal's structure and ground state.", "Nearly all the compounds of Cm from which the hull is built are copies of like elements' compounds, so a missing competing phase is likelier than usual.", "The gap in r²SCAN+rVV10 is typically 20 to 30% too narrow, by our tests.", "With spin–orbit coupling a gap in r²SCAN+rVV10 is usually too narrow, so it needn't be nearer the real one than the gap without.", "r²SCAN+rVV10 can choose the wrong magnetic order, or give one to a crystal that really has none."], "caution": "Some of these results are doubtful; see the notes after them.", "structure": {"cell": {"a": 4.298, "c": 24.989}, "sites": [["Cs", "3a", 0, 0, 0], ["Cm", "3b", 0, 0, 0.5], ["Se", "6c", 0, 0, 0.2299]], "relaxed_in": "r²SCAN+rVV10", "starting_structure": "a guess, made by putting other elements into another crystal's structure, with its cell estimated from like compounds, by learned potentials and a fit to DFT's volumes"}, "values": {"refractive_index_at_long_wavelengths": 2.34, "electronic_permittivity": 5.46, "refractive_index_at_589_nm": 2.51, "refractive_index_at_589_nm_by_polarisation": {"across c": 2.57, "along c": 2.4}, "birefringence_at_long_wavelengths": 0.116, "birefringence_at_589_nm": 0.186, "abbe_number": null, "onset_of_direct_absorption_at_1_per_μm_eV": 2.75, "onset_above_band_gap_eV": 0.16, "onset_of_direct_absorption_at_10_per_μm_eV": 3.27, "direct_absorption_at_589_nm_per_μm": 0, "efficiency_of_an_ideal_solar_cell_0.5_μm_thick_by_direct_absorption_percent": 7.5}, "ground_state": {"method": "r²SCAN+rVV10", "program": "dft", "energy_above_hull_meV_per_atom": 0, "magnetic_order": "antiferromagnetic"}, "notes_on_the_results": {"notes": ["Every transition is moved up by 0.50 eV, which makes the least direct gap 2.67 eV, as in HSE06. The band gap in HSE06 is 2.59 eV, and without phonons nothing is absorbed between the two.", "The transition across r²SCAN+rVV10's least direct gap is weak: its Kane energy 2|p|²/m is 0.79 eV, as a mean over polarisations (1.2 across c and 0.00 along c). The first transition at that point whose mean Kane energy is 1 eV or more lies 0.58 eV higher.", "Some polarisation reaches 1 per μm at 2.68 eV, and at 3.20 eV all of them do, a spread of 0.52 eV. By axis, it is first reached at 2.71 eV across c and 3.01 eV along c.", "Up to 10 eV, the mean ε₂, smoothed by 0.1 eV, has peaks of 6.3 at 4.3 eV and 7.3 at 6.6 eV.", "The mean index rises by 0.1819 from 656 to 486 nm, for an Abbe number of 8.3, which doesn't count, since the crystal absorbs at or near those wavelengths.", "Sunlight (AM1.5G) offers 5.2 mA/cm² above the band gap of 2.59 eV, of which a film 500 nm thick on a mirror, with no reflection at its front, absorbs 3.6 by direct transitions. With only the radiative loss of a perfect absorber with that gap, a film's efficiency would be 7.5%.", "The order of its spins splits polarisations that the given structure makes alike, so the spread of the onsets is unsure, and the birefringence may owe something to that order."]}, "run_times": {"this_property": ["HSE06 single point with band energies (8 atoms, 30 k-points, bands at 5 k-points, spin-polarised): 4.8 min on 16 vCPUs (Intel Xeon).", "PBEsol+U single point (8 atoms, 10 k-points, spin-polarised): 9 s on 4 vCPUs (Intel Xeon).", "HSE06 single point (8 atoms, 30 k-points, spin-polarised): 3.0 min on 16 vCPUs (Intel Xeon).", "r²SCAN+rVV10 single point with independent-particle optics, 2 runs (8 atoms, 196 k-points, spin-polarised): 39 s (1 k-point for the optics, 41 empty bands) and 11 min (71 empty bands, k·p interpolation between the k-points) on 16 vCPUs (Intel Xeon).", "Together these used 5.2 vCPU-hours."]}}